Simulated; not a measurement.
{"formula": "Cs6Po2Se", "space_group": "Immm", "property": "refractive index and optical absorption", "method": {"name": "r²SCAN+rVV10 by independent particles, moved to HSE06's gap, without excitons, local fields, phonons or spin–orbit coupling", "program": "dft", "known_error": "In our tests on 54 crystals with direct gaps over 1.2 eV, it missed the refractive index measured below the gap by 3% on average, while Abbe numbers were about a quarter too high, and absorption near the edge was often only half the measured."}, "notes": ["If p, d or f levels of Po form a band edge, spin–orbit coupling mixes them, which can brighten a weak or forbidden transition, though not one that parity forbids, and can shrink the spread between polarisations.", "The onsets share the error of HSE06's gap. We have no test against measurement on compounds of Po or At, and in our tests on 56 of Tl, Pb or Bi, HSE06 without spin–orbit coupling missed the measured gap by 0.5 eV on average, and was usually too wide.", "The remaining notes are on the crystal's structure and ground state.", "Nearly all the compounds of Po from which the hull is built are copies of like elements' compounds, so a missing competing phase is likelier than usual.", "Without spin–orbit coupling, the gap in r²SCAN+rVV10 of a compound of Pb, Bi or Po can be far wider than the real one, as it is in PbTe and Bi₂Te₃.", "With spin–orbit coupling a gap in r²SCAN+rVV10 is usually too narrow, so it needn't be nearer the real one than the gap without."], "caution": "Some of these results are doubtful; see the notes after them.", "structure": {"cell": {"a": 6.201, "b": 8.855, "c": 18.624}, "sites": [["Cs", "4g", 0, 0.2704, 0], ["Cs", "8l", 0, 0.2387, 0.3408], ["Po", "4i", 0, 0, 0.1643], ["Se", "2c", 0.5, 0.5, 0]], "relaxed_in": "r²SCAN+rVV10", "starting_structure": "a guess, made by putting other elements into another crystal's structure, with its cell estimated from like compounds, by learned potentials and a fit to DFT's volumes"}, "values": {"refractive_index_at_long_wavelengths": 1.96, "electronic_permittivity": 3.83, "refractive_index_at_589_nm": 2.11, "refractive_index_at_589_nm_by_polarisation": {"along a": 2.11, "along b": 2.12, "along c": 2.11}, "birefringence_at_long_wavelengths": 0.005, "birefringence_at_589_nm": 0.004, "abbe_number": null, "onset_of_direct_absorption_at_1_per_μm_eV": 2.74, "onset_above_band_gap_eV": 0.46, "onset_of_direct_absorption_at_10_per_μm_eV": 3.22, "direct_absorption_at_589_nm_per_μm": 0, "efficiency_of_an_ideal_solar_cell_0.5_μm_thick_by_direct_absorption_percent": 8.4}, "ground_state": {"method": "r²SCAN+rVV10", "program": "dft", "energy_above_hull_meV_per_atom": 30, "magnetic_order": "none"}, "notes_on_the_results": {"notes": ["Every transition is moved up by 0.47 eV, which makes the least direct gap 2.34 eV, as in HSE06. The band gap in HSE06 is 2.28 eV, and without phonons nothing is absorbed between the two.", "The transition across r²SCAN+rVV10's least direct gap, at Γ, is forbidden or nearly so: its Kane energy 2|p|²/m is under 0.01 eV. The first transition at that point whose mean Kane energy is 1 eV or more lies 0.45 eV higher.", "Direct absorption that is under 1 per μm, but can still matter in a thick piece, begins at the least direct gap of 2.34 eV.", "Some polarisation reaches 1 per μm at 2.64 eV, and at 2.76 eV all of them do, a spread of 0.12 eV. By axis, it is first reached at 2.64 eV along a, 2.73 eV along b and 2.76 eV along c.", "Up to 9 eV, the mean ε₂, smoothed by 0.1 eV, has peaks of 5.7 at 3.7 eV, 7.2 at 4.9 eV and 4.1 at 6.7 eV.", "The mean index rises by 0.1792 from 656 to 486 nm, for an Abbe number of 6.2, which doesn't count, since the crystal absorbs at or near those wavelengths.", "Sunlight (AM1.5G) offers 9.3 mA/cm² above the band gap of 2.28 eV, of which a film 500 nm thick on a mirror, with no reflection at its front, absorbs 4.7 by direct transitions. With only the radiative loss of a perfect absorber with that gap, a film's efficiency would be 8.4%.", "Spin–orbit coupling, which is left out, narrows the least direct gap by 0.49 eV, and may move the onsets by as much. The absorption at 589 nm could then be much stronger. A solar cell's efficiency could be far from this one."]}, "run_times": {"this_property": ["HSE06 single point with band energies (9 atoms, 32 k-points, bands at 4 k-points): 44 s on 32 vCPUs (Intel Xeon).", "r²SCAN+rVV10 single point with independent-particle optics, 2 runs (9 atoms, 48 k-points): 61 s (1 k-point for the optics, 25 empty bands) and 10 min (82 empty bands, k·p interpolation between the k-points) on 4 vCPUs (Intel Xeon).", "Together these used 68 vCPU-minutes."]}}